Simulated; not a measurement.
{"formula": "Ca3Rh6P5", "space_group": "Pmmn", "property": "orbital make-up of the electronic states", "method": {"name": "r²SCAN, with Löwdin's projections of the states", "program": "our DFT code", "known_error": "In our tests on 61 crystals, our DFT code and VASP agreed within 0.05 eV on a centre and 1 point on a share nine times in ten, but another choice of orbitals often changes a share by 10 to 60% of itself, and typically moves a centre by 0.1 eV, or by 0.3 for an early metal's d and 0.7 for a metal's p."}, "notes": ["Our DFT code projects the states on free atoms' orbitals, made orthogonal by Löwdin's method, and our own script averages over energy, so counts and shares are approximate.", "A shell's centre is the mean energy of the middle 80% of its filled states, over all its element's atoms, and its marks are the means around their 10% and 90% points. Its count includes its share of the bonds, so a formally empty shell has one too.", "Energies are from the Fermi level, and states are counted down to −12 eV, or −17 for P 3p. A shell may have gaps between its marks, so its centre is a mean and needn't be a level. Weight in a distant band can pull a mark far out, and the centre too.", "Densities of states are of both spins, and are converged to about 5%, except beside narrow peaks and in dips. Those at the Fermi level are averaged over about 0.1 eV, so beside a steep edge they take in its tail.", "The rest of the states lies in shells that aren't named, such as most elements' outer s, or in no orbital, as between the atoms. Most metals' empty p shells aren't projected on, so their neighbours' counts and shares take in part of that weight.", "The empty d shell of Ca is projected on for the shares, and not for the counts.", "The d shell of Ca is wide enough to take in part of the neighbours' states, so its weight at the Fermi level can be too high."], "values": {"filled_shells": {"Rh 4d": {"electrons_per_atom": 8.4, "centre_eV": -3.37, "lower_mark_eV": -5.9, "upper_mark_eV": -1.4}, "P 3p": {"electrons_per_atom": 3.7, "centre_eV": -4.71, "lower_mark_eV": -6.5, "upper_mark_eV": -1.2}}, "states_at_the_fermi_level_per_eV_per_atom": 0.5, "mean_states_per_eV_per_atom_in_ranges_from_the_fermi_level": {"−1.5 to 0 eV": 0.44, "−0.3 to 0 eV": 0.35, "0 to 0.3 eV": 0.58, "0 to 1.5 eV": 0.53}, "shares_at_the_fermi_level_percent": {"Rh 4d": 51, "P 3p": 27, "Ca 3d": 12, "the rest": 9}, "states_at_the_fermi_level_per_eV_per_atom_of_its_element": {"Ca 3d": 0.29, "Rh 4d": 0.6, "P 3p": 0.38}}, "structure": {"origin_choice": 2, "cell": {"a": 3.83, "b": 12.161, "c": 9.802}, "sites": [["Ca", "2a", 0.25, 0.25, 0.234], ["Ca", "4e", 0.25, 0.602, 0.2511], ["Rh", "2b", 0.25, 0.75, 0.0101], ["Rh", "2b", 0.25, 0.75, 0.5273], ["Rh", "4e", 0.25, 0.0815, 0.4842], ["Rh", "4e", 0.25, 0.5466, 0.898], ["P", "2a", 0.25, 0.25, 0.6035], ["P", "4e", 0.25, 0.1289, 0.9834], ["P", "4e", 0.25, 0.5722, 0.6566]], "relaxed_in": "r²SCAN", "starting_structure": "a calculated one from the Alexandria database"}, "ground_state": {"method": "r²SCAN", "program": "our DFT code", "energy_above_hull_meV_per_atom": 54, "magnetic_order": "none"}, "notes_on_the_results": {"notes": ["Within 1.5 eV of the Fermi level the density of states, per eV and atom and averaged over about 0.1 eV, is highest (0.69) at +0.55 eV. Within 1.5 eV of the Fermi level it is lowest (0.30) at −0.20 eV."]}, "run_times": {"this_property": ["Our DFT code, r²SCAN single point with density of states, 2 runs (28 atoms, 108 k-points, 714-point k-mesh for the density of states): 2.8 to 3.1 min each on 16 vCPUs (Intel Xeon).", "Of these, the runs added for the analysis of the shells (methods run: r²SCAN) used 49 vCPU-minutes.", "Of these, the runs added for the analysis of the Fermi level (methods run: r²SCAN) used 44 vCPU-minutes.", "A calculation may also rest on runs that weren't added for it."]}}